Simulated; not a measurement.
{"formula": "Co5Ni6Ir", "space_group": "Immm", "property": "Mössbauer parameters", "of": {"nucleus": "193Ir"}, "method": {"name": "r²SCAN", "program": "dft", "known_error": "These runs use the DFT code's usual PAW data, as the ground state did."}, "notes": ["The hyperfine field rests on the calculated magnetic order, leaves out its orbital and dipolar parts, which can be as large, and isn't given as a value. It has hardly been tested at this nucleus, and may be several times off.", "Spin–orbit coupling is left out, which can move the gradients at and beside Ir. In our tests it moved some heavy elements' by next to nothing, and Bi's in Bi₂Se₃ by over half.", "The gradients are those of the magnetic state, whose order, uneven filling of the orbitals or slight distortion can give a site a gradient or an asymmetry that the structure's symmetry forbids.", "The remaining notes are on the crystal's structure and ground state.", "r²SCAN puts the magnetic metals Cr, Fe and Co too low in energy beside many of their compounds, so one that has been made can seem unstable, most of all where that element is among its competing phases.", "The magnetic orders were compared without spin–orbit coupling, which is strong on Ir, and can change which is lowest.", "r²SCAN can give a metal moments that are too large, or that the real one lacks, and can choose the wrong order."], "values": {"sites": {"Ir": {"isomer_shift_mm_per_s": 0.92, "quadrupole_splitting_mm_per_s": -0.79, "Vzz_1e21_V_per_m2": -5.05, "asymmetry": 0.29, "Vzz_axis": "along b", "contact_hyperfine_field_T": null}}}, "structure": {"cell": {"a": 3.495, "b": 7.285, "c": 10.399}, "sites": [["Co", "2a", 0, 0, 0], ["Co", "4i", 0, 0, 0.3269], ["Co", "4j", 0.5, 0, 0.164], ["Ni", "4h", 0, 0.2546, 0.5], ["Ni", "8l", 0, 0.2476, 0.1679], ["Ir", "2d", 0.5, 0, 0.5]], "relaxed_in": "r²SCAN", "starting_structure": "a calculated one from the Alexandria database"}, "ground_state": {"method": "r²SCAN", "program": "dft", "energy_above_hull_meV_per_atom": 15, "magnetic_order": "ferromagnetic"}, "notes_on_the_results": {"notes": ["The parameters are for atoms at rest. Velocities are for the γ ray of 73 keV. The splitting has the sign of eQVzz, for the ground level's tabulated quadrupole moment Q of +751 mb (Stone, IAEA, INDC(NDS)-0833, 2021).", "At Ir the calculation gives a contact hyperfine field of −68.2 T, counted as positive along the crystal's net spin moment.", "By Löwdin's projections in the DFT code, Ir's d orbitals hold 8.13 electrons, and dxy + dx²−y² − (dxz + dyz)/2 − dz² is −0.02, with z along the axis of Vzz. These counts move charge from anions to cations, so they compare only between sites with like neighbours, and to about 0.03 electron. A positive imbalance makes Vzz more positive, but uneven p orbitals, which aren't counted, often outweigh it.", "The isomer shift is against Ir metal, from the density at the nucleus by a straight line that is fitted to the measured shifts of 7 sites. So few sites make the known error itself unsure, and five of them are complex ions, which we calculated in salts of our own choice."]}, "run_times": {"this_property": ["r²SCAN single point with electric field gradients (12 atoms, 1,296 k-points, spin-polarised): 66 s on 16 vCPUs (Intel Xeon).", "r²SCAN single point with electric field gradients on a coarser k-mesh as a check (12 atoms, 675 k-points, spin-polarised): 3.6 min on 4 vCPUs (Intel Xeon).", "r²SCAN single point (12 atoms, 675 k-points, spin-polarised): 72 s on 16 vCPUs (Intel Xeon).", "Together these used 51 vCPU-minutes."]}}